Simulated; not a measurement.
{"series": "Core levels of the products of the adsorption of CF on Ru(0001)", "what_changes": "how the surface is ended", "about": "These values are gathered from the members' own records, and the series may have further members that aren't given here. A pair of members is compared in the methods that have both. The methods disagree on it if two put it in opposite orders, each by more than any stated margin, and it's otherwise too close to tell if one is within that margin. Signs are counted likewise. A percentage is null where the mean size is within the margin. Agreement between methods doesn't show that they're right.", "quantities": [{"quantity": "C 1s binding energy from the Fermi level, in eV", "methods_and_checks": ["Plane-wave PAW DFT in VASP 6.6.1, as the difference of total energies with and without a core hole, corrected on a surface for the hole's periodic images. Each functional takes the same structure, which r²SCAN+rVV10 in our DFT code relaxed, mostly from a learned potential's proposal. Each element's binding energies are tied to one measured line, so the functionals' agreement on their size shows little, and it's their changes between members that test them. The runs have a frozen core, and on our test molecules r²SCAN's 2p shifts of Al, Si, P and S were on average 6 to 7% larger than all-electron PySCF's, by up to 0.6 eV, and some metals' were off by as large a share or more. A small shift whose initial- and final-state parts nearly cancel can be off by a larger one. A member with unlike atoms of an element gives the sort that its note names. Unless the quantity names an element, that atom can be of another element from one member to the next, as the one that binds comes first. Outside metals each face has its own zero, its vacuum level, so a change of binding energy between faces includes that of their potentials, and spectra wouldn't show it as it stands. Members can differ in their site and coverage, and their own records have the known errors."], "members": [{"member": "Ru(0001), with a full layer of H in fcc hollows", "note": "1s of C in CHF, bonded to H and F, and to 2 Ru of the surface; its sort is unchecked against measurements", "r²SCAN": 284.7, "RPBE": 284.77, "PBEsol": 284.93}, {"member": "Ru(0001), with a quarter layer of O in hcp hollows (2×2)", "note": "1s of C, bonded to O and Ru of the surface; its sort is unchecked against measurements", "r²SCAN": 285.59, "RPBE": 285.44, "PBEsol": 285.64}], "agreement": {"margin": 0.1, "all methods": {"on_each_member's_sign": {"agree": 2, "disagree": 0}, "on_each_pair's_order": {"agree": 1, "disagree": 0}}, "RPBE against r²SCAN": {"on_each_member's_sign": {"agree": 2, "disagree": 0}, "on_each_pair's_order": {"agree": 1, "disagree": 0}, "mean_difference": -0.04, "mean_absolute_difference_as_percent_of_the_mean_size": 0.0, "mean_absolute_difference_in_changes_between_members_as_percent_of_their_mean_size": 24.7}, "PBEsol against r²SCAN": {"on_each_member's_sign": {"agree": 2, "disagree": 0}, "on_each_pair's_order": {"agree": 1, "disagree": 0}, "mean_difference": 0.14, "mean_absolute_difference_as_percent_of_the_mean_size": 0.0, "mean_absolute_difference_in_changes_between_members_as_percent_of_their_mean_size": 20.2}}}, {"quantity": "F 1s binding energy from the Fermi level, in eV", "methods_and_checks": ["Plane-wave PAW DFT in VASP 6.6.1, as the difference of total energies with and without a core hole, corrected on a surface for the hole's periodic images. Each functional takes the same structure, which r²SCAN+rVV10 in our DFT code relaxed, mostly from a learned potential's proposal. Each element's binding energies are tied to one measured line, so the functionals' agreement on their size shows little, and it's their changes between members that test them. The runs have a frozen core, and on our test molecules r²SCAN's 2p shifts of Al, Si, P and S were on average 6 to 7% larger than all-electron PySCF's, by up to 0.6 eV, and some metals' were off by as large a share or more. A small shift whose initial- and final-state parts nearly cancel can be off by a larger one. A member with unlike atoms of an element gives the sort that its note names. Unless the quantity names an element, that atom can be of another element from one member to the next, as the one that binds comes first. Outside metals each face has its own zero, its vacuum level, so a change of binding energy between faces includes that of their potentials, and spectra wouldn't show it as it stands. Members can differ in their site and coverage, and their own records have the known errors."], "members": [{"member": "Ru(0001), with a full layer of H in fcc hollows", "note": "1s of F in CHF, bonded to C; its sort is unchecked against measurements", "r²SCAN": 684.97, "RPBE": 684.98, "PBEsol": 685.07}, {"member": "Ru(0001), with a quarter layer of O in hcp hollows (2×2)", "note": "1s of F, bonded to 3 Ru of the surface; its sort is unchecked against measurements", "r²SCAN": 683.04, "RPBE": 683.08, "PBEsol": 683.19}], "agreement": {"margin": 0.1, "all methods": {"on_each_member's_sign": {"agree": 2, "disagree": 0}, "on_each_pair's_order": {"agree": 1, "disagree": 0}}, "RPBE against r²SCAN": {"on_each_member's_sign": {"agree": 2, "disagree": 0}, "on_each_pair's_order": {"agree": 1, "disagree": 0}, "mean_difference": 0.025, "mean_absolute_difference_as_percent_of_the_mean_size": 0.0, "mean_absolute_difference_in_changes_between_members_as_percent_of_their_mean_size": 1.6}, "PBEsol against r²SCAN": {"on_each_member's_sign": {"agree": 2, "disagree": 0}, "on_each_pair's_order": {"agree": 1, "disagree": 0}, "mean_difference": 0.125, "mean_absolute_difference_as_percent_of_the_mean_size": 0.0, "mean_absolute_difference_in_changes_between_members_as_percent_of_their_mean_size": 2.6}}}, {"quantity": "shift from the substrate's own line, of a surface atom that the species has changed, in eV", "methods_and_checks": ["Plane-wave PAW DFT in VASP 6.6.1, as the difference of total energies with and without a core hole, corrected on a surface for the hole's periodic images. Each functional takes the same structure, which r²SCAN+rVV10 in our DFT code relaxed, mostly from a learned potential's proposal. Each element's binding energies are tied to one measured line, so the functionals' agreement on their size shows little, and it's their changes between members that test them. The runs have a frozen core, and on our test molecules r²SCAN's 2p shifts of Al, Si, P and S were on average 6 to 7% larger than all-electron PySCF's, by up to 0.6 eV, and some metals' were off by as large a share or more. A small shift whose initial- and final-state parts nearly cancel can be off by a larger one. A member with unlike atoms of an element gives the sort that its note names. Unless the quantity names an element, that atom can be of another element from one member to the next, as the one that binds comes first. Outside metals each face has its own zero, its vacuum level, so a change of binding energy between faces includes that of their potentials, and spectra wouldn't show it as it stands. Members can differ in their site and coverage, and their own records have the known errors."], "members": [{"member": "Ru(0001), with a full layer of H in fcc hollows", "note": "3d5/2 of surface Ru bonded to 2 H and 9 Ru, and to C of the species; its sort is unchecked against measurements", "r²SCAN": -0.12, "RPBE": -0.11, "PBEsol": -0.14}, {"member": "Ru(0001), with a quarter layer of O in hcp hollows (2×2)", "note": "3d5/2 of surface Ru bonded to 9 Ru, and to C of the species; its sort is unchecked against measurements", "r²SCAN": -0.16, "RPBE": -0.15, "PBEsol": -0.17}], "agreement": {"margin": 0.1, "all methods": {"on_each_member's_sign": {"agree": 2, "disagree": 0}, "on_each_pair's_order": {"agree": 0, "disagree": 0, "too_close_to_tell": 1}}, "RPBE against r²SCAN": {"on_each_member's_sign": {"agree": 2, "disagree": 0}, "on_each_pair's_order": {"agree": 0, "disagree": 0, "too_close_to_tell": 1}, "mean_difference": 0.01, "mean_absolute_difference_as_percent_of_the_mean_size": 7.1, "mean_absolute_difference_in_changes_between_members_as_percent_of_their_mean_size": null}, "PBEsol against r²SCAN": {"on_each_member's_sign": {"agree": 2, "disagree": 0}, "on_each_pair's_order": {"agree": 0, "disagree": 0, "too_close_to_tell": 1}, "mean_difference": -0.015, "mean_absolute_difference_as_percent_of_the_mean_size": 10.7, "mean_absolute_difference_in_changes_between_members_as_percent_of_their_mean_size": null}}}]}